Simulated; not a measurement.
{"property": "hyperfine couplings of a paramagnetic defect, as ESR and ENDOR would see them", "host": "α-Al₂O₃", "formula": "Al2O3", "defect": "Cr on a site of Al", "symbol": "Cr_Al", "charge": 1, "spin_S": "1", "method": "Every coupling is calculated by DFT, and not measured, in the plane-wave PAW program VASP 6.6.1 (a patched build), with the tensors as in Szász, Hornos, Marsman and Gali (Phys. Rev. B 88, 075202). Each is under its method's name: the screened hybrid HSE06; DD-PBE0, an unscreened hybrid with a share of 1/ε∞ = 0.322 of exact exchange (with ε∞ from r²SCAN in our DFT code); the meta-GGA r²SCAN; or the GGA PBEsol. With less exact exchange a trapped carrier tends to spread further. The cell has 190 sites, on r²SCAN's lattice from our DFT code, with the Γ point alone, a cutoff of 400 eV and the PAW files Al_GW, Cr_pv and O. The starting structure and the spin came from an earlier search over sites, shapes and spins, in r²SCAN and HSE06 in our DFT code. HSE06 relaxed it at that spin, aiming at forces under 0.05 eV/Å. Each method was then made self-consistent at that one structure and spin, from HSE06's orbitals. The contact term includes VASP's perturbative term for the core's polarisation at Cr and O, which VASP finds with a GGA's potential in every method. It leaves out the frozen core's polarisation at Al. No zero-field splitting is given, since this method can't give one for spins on heavier atoms or on separate anions. The calculation is scalar-relativistic, with no spin–orbit coupling, and so has no g shift and no orbital term. It has no vibrations either. Nuclear spins, moments and abundances are from EasySpin's table, after Stone (IAEA INDC(NDS)-0658 and 0650).", "lab_check": "For transition-metal guests' own nuclei, the method missed its check against 28 measured couplings: HSE06's median error in a coupling's size was 39%, with 8 within 30%. DD-PBE0's was 39%, r²SCAN's 51% and PBEsol's 48%. Even the 16 d³ and d⁵ ions of V to Fe, which have little orbital moment, were all too small in size in HSE06, by 30 to 57%. The 5 d⁷ and d⁸ ions of Co, Ni and Cu, whose orbital term is left out, were all too large, by 15 to 216%. For nuclei other than transition-metal guests' own, the method passed its check against 73 measured couplings of 45 centres: HSE06's median error in a coupling's size was 7%, with 65 within 30%. DD-PBE0's was 7%, r²SCAN's 10% and PBEsol's 19%. HSE06's median error in 16 measured quadrupole couplings' sizes was 8%, and 58 of 71 centres had the point group of their source's model. Signs weren't checked, and many of the measured values were read from abstracts or from others' tables. Another 8 measured centres have no finished calculation.", "known_error": "In tests in HSE06 on a few centres, the largest coupling of the atom with the most spin changed by up to 7% in a cell twice as large (5 centres, in SiC, AlN, Si₃N₄ and HfO₂), by up to 3% with a higher cutoff and finer grids (9 centres), and by under 1% when relaxed further (10). In the first two of those tests, weaker couplings changed by up to 11% and 6%. All of those were at the Γ point. For five more centres in smaller cells of InGaZnO₄, In₂O₃ and ZnO, three of them at a mean-value point, the higher cutoff and finer grids changed none by over 4%. In narrower gaps the spin reaches further, and the errors are larger: for Se⁺ in Si, in PBEsol, 512 sites on a mesh changed the nearest Si's coupling by about 20%, and a weaker one by over a factor of two. Each PAW file was tested on a few small radicals or free ions, against all-electron X2C in PySCF in the same functional, with the coupling's operator by our own code. Each isotope below has VASP's error in a for the worst test with s-like spin, and for the worst with pure p or d spin, whose a comes from polarisation alone, where there was such a test. Those errors are percentages of the all-electron HSE06 value, and a positive one lies on the side away from zero. With p or d spin, much of r²SCAN's and PBEsol's difference from HSE06 in a is this error in the core's treatment, so b and the atoms' spins compare the functionals more fairly. The field gradients weren't tested in that way. Quadrupole couplings of B, Zn, Ga, Ge and In may be somewhat off. Searching 47 defects again, with three times the random moves, found a state that was over 0.1 eV lower at 5 of their 154 stable charges (3%), all in oxides.", "definitions": "Couplings are for H = S·A·I, with the state's whole spin S, and include the sign of the isotope's magnetic moment. The isotropic part a is the contact term. The axial part b is half of the dipolar principal value of largest size, so an axial tensor has a + 2b along its axis and a − b across it. At g = 2, 28.0 MHz splits a line by 1 mT. Vzz is the electric field gradient's principal value of largest size, and η is |Vxx − Vyy|/|Vzz|. In the methods other than HSE06, b and Vzz are from the principal values whose axes lie nearest to HSE06's. An atom's spin is the net spin, in electrons, of all the space that is nearer to it than to any other atom, so a vacancy's is shared among its neighbours. The parts by angular momentum are those within its PAW sphere, which misses much of a diffuse orbital and can take in some of a neighbour's. Places are in Å from the defect's middle. They and the axes are in the Cartesian frame of the primitive cell below. A small v is a vacancy.", "notes": ["For Cr in r²SCAN we replaced the core term by that atom's d spin times the ratio of the two in the other methods. ", "Spin lies in the d shell of Cr. Except in high-spin d⁵ and octahedral d³, the missing orbital term can change its couplings by up to a factor of three, or even their sign.", "The quadrupole coupling of Al may be somewhat too small, through its PAW file."], "structure_in_HSE06": {"in_words": "One Cr lies on a 6-fold site of Al, with 6 O at 1.84 to 1.96 Å.", "atoms_as_element_x_y_z_spin": ["Cr 0.00 0.00 0.00 1.95", "O 1.63 -0.08 0.85 0.00", "O -0.90 -1.37 0.86 0.01", "O -0.75 1.48 0.86 0.02", "O 0.71 1.27 -1.31 0.00", "O 0.74 -1.26 -1.31 0.00", "O -1.46 -0.01 -1.31 0.00"]}, "spin_on_all_atoms_by_element": {"HSE06": {"Al": 0.02, "Cr": 1.95, "O": 0.03}, "DD-PBE0": {"Al": 0.02, "Cr": 1.96, "O": 0.02}, "r²SCAN": {"Al": 0.03, "Cr": 1.94, "O": 0.03}, "PBEsol": {"Al": 0.03, "Cr": 1.88, "O": 0.09}}, "isotopes": {"⁵³Cr": {"I": "3/2", "γ/2π_MHz/T": -2.411, "Q_barn": -0.15, "natural_abundance_percent": 9.501, "tests_on_radicals": {"with pure d spin": {"all_electron_a_in_HSE06_MHz": 62.9, "VASP's_error_percent": {"HSE06": 1, "r²SCAN": 27, "PBEsol": 7}}}}, "¹⁷O": {"I": "5/2", "γ/2π_MHz/T": -5.774, "Q_barn": -0.0256, "natural_abundance_percent": 0.038, "tests_on_radicals": {"with s-like spin": {"all_electron_a_in_HSE06_MHz": -275, "VASP's_error_percent": {"HSE06": 3, "r²SCAN": 15, "PBEsol": 6}}, "with pure p spin": {"all_electron_a_in_HSE06_MHz": -58.8, "VASP's_error_percent": {"HSE06": 5, "r²SCAN": 69, "PBEsol": 19}}, "VASP's_error_in_b_in_HSE06_percent": 2}}, "²⁷Al": {"I": "5/2", "γ/2π_MHz/T": 11.103, "Q_barn": 0.1466, "natural_abundance_percent": 100.0, "tests_on_radicals": {"with s-like spin": {"all_electron_a_in_HSE06_MHz": 640, "VASP's_error_percent": {"HSE06": -1, "r²SCAN": -5, "PBEsol": 0}}, "with pure p spin": {"all_electron_a_in_HSE06_MHz": -118, "VASP's_error_percent": {"HSE06": 4, "r²SCAN": 11, "PBEsol": -4}}, "VASP's_error_in_b_in_HSE06_percent": 0}}}, "about_the_shells": "No symmetry was imposed on the runs. The approximate point group has those of the crystal's operations that keep the nearby atoms within 0.07 Å (0.2 Å in a flexible network, if its bonds match), and the main spins and their couplings within 15%, in HSE06 or on a mesh if one was run. Spins and tensors are averaged over it, since the supercell and its k-point often have less symmetry than the defect. Where they split like nuclei by more than that, the group found is too low. A shell is the nuclei of one element that lie about as far from the defect's middle and whose principal values match within about 5% of the largest, by symmetry or by chance. Its values are their mean, and its place, neighbours and axis are those of one of them. Only the defect's own atoms, those with the most spin and the most strongly coupled are given, and none that lies nearly as close to the defect's image in the next cell. The values are for one frozen structure, whose spin can be gathered on fewer atoms than ESR finds. A real centre that hops or tunnels between like distortions shows their average, and one on another of the host's sites may differ.", "approximate_point_group": "C1", "shells": [{"nucleus": "⁵³Cr", "count": 1, "role": "the defect's own and the one with the most spin in HSE06", "place_Å": "0.00 0.00 0.00", "neighbours": "6 O at 1.84 to 1.96 Å", "spin_on_each_atom": {"HSE06": 1.95, "DD-PBE0": 1.959, "r²SCAN": 1.941, "PBEsol": 1.876}, "spin_in_its_sphere_in_HSE06": {"s": 0.016, "p": 0.023, "d": 1.938}, "isotropic_a_MHz": {"HSE06": 28.4, "DD-PBE0": 29.0, "r²SCAN": 24.2, "PBEsol": 27.3}, "core's_part_of_a_in_HSE06_MHz": 55.9, "axial_b_MHz": {"HSE06": 10.1, "DD-PBE0": 10.2, "r²SCAN": 9.07, "PBEsol": 9.74}, "principal_values_in_HSE06_MHz": [48.5, 23.1, 13.4], "axis_of_b_in_HSE06": "0.04 -0.07 1.00", "quadrupole_coupling_eQVzz/h_MHz": {"HSE06": -37.8, "DD-PBE0": -38.9, "r²SCAN": -34.0, "PBEsol": -34.5}, "η_in_HSE06": 0.33}, {"nucleus": "¹⁷O", "count": 1, "place_Å": "1.63 -0.08 0.85", "from_the_nearest_atom_with_the_most_spin_Å": 1.84, "neighbours": "1 Cr at 1.84 Å and 3 Al at 1.89 to 2.04 Å", "spin_on_each_atom": {"HSE06": 0.004, "DD-PBE0": 0.003, "r²SCAN": 0.004, "PBEsol": 0.018}, "spin_in_its_sphere_in_HSE06": {"s": -0.001, "p": -0.01}, "isotropic_a_MHz": {"HSE06": 3.18, "DD-PBE0": 3.3, "r²SCAN": 1.75, "PBEsol": 3.0}, "core's_part_of_a_in_HSE06_MHz": -0.58, "axial_b_MHz": {"HSE06": -3.4, "DD-PBE0": -3.31, "r²SCAN": -3.58, "PBEsol": -3.49}, "principal_values_in_HSE06_MHz": [7.82, 5.33, -3.61], "axis_of_b_in_HSE06": "0.04 0.98 0.18", "quadrupole_coupling_eQVzz/h_MHz": {"HSE06": -2.81, "DD-PBE0": -2.89, "r²SCAN": -2.59, "PBEsol": -2.36}, "η_in_HSE06": 0.48}, {"nucleus": "¹⁷O", "count": 1, "place_Å": "-0.90 -1.37 0.86", "from_the_nearest_atom_with_the_most_spin_Å": 1.85, "neighbours": "1 Cr at 1.85 Å and 3 Al at 1.89 to 2.03 Å", "spin_on_each_atom": {"HSE06": 0.009, "DD-PBE0": 0.007, "r²SCAN": 0.01, "PBEsol": 0.023}, "spin_in_its_sphere_in_HSE06": {"s": -0.001, "p": -0.006}, "isotropic_a_MHz": {"HSE06": 2.89, "DD-PBE0": 2.99, "r²SCAN": 1.33, "PBEsol": 2.81}, "core's_part_of_a_in_HSE06_MHz": -0.22, "axial_b_MHz": {"HSE06": -3.32, "DD-PBE0": -3.24, "r²SCAN": -3.44, "PBEsol": -3.45}, "principal_values_in_HSE06_MHz": [7.53, 4.88, -3.74], "axis_of_b_in_HSE06": "0.75 -0.65 -0.13", "quadrupole_coupling_eQVzz/h_MHz": {"HSE06": -2.94, "DD-PBE0": -3.01, "r²SCAN": -2.73, "PBEsol": -2.5}, "η_in_HSE06": 0.79}, {"nucleus": "¹⁷O", "count": 1, "place_Å": "-0.75 1.48 0.86", "from_the_nearest_atom_with_the_most_spin_Å": 1.87, "neighbours": "1 Cr at 1.87 Å and 3 Al at 1.88 to 2.01 Å", "spin_on_each_atom": {"HSE06": 0.021, "DD-PBE0": 0.018, "r²SCAN": 0.024, "PBEsol": 0.033}, "spin_in_its_sphere_in_HSE06": {"s": -0.001, "p": 0.004}, "isotropic_a_MHz": {"HSE06": 2.39, "DD-PBE0": 2.47, "r²SCAN": 0.33, "PBEsol": 2.64}, "core's_part_of_a_in_HSE06_MHz": 0.61, "axial_b_MHz": {"HSE06": 2.45, "DD-PBE0": 2.53, "r²SCAN": 1.88, "PBEsol": 2.22}, "principal_values_in_HSE06_MHz": [7.3, -2.38, 2.24], "quadrupole_coupling_eQVzz/h_MHz": {"HSE06": -2.93, "DD-PBE0": -3.01, "r²SCAN": -2.72, "PBEsol": -2.49}, "η_in_HSE06": 0.72}, {"nucleus": "²⁷Al", "count": 2, "place_Å": "-0.01 2.79 -0.46", "from_the_nearest_atom_with_the_most_spin_Å": 2.83, "neighbours": "6 O at 1.83 to 2.01 Å", "spin_on_each_atom": {"HSE06": 0.002, "DD-PBE0": 0.002, "r²SCAN": 0.002, "PBEsol": 0.003}, "spin_in_its_sphere_in_HSE06": {"s": 0.001}, "isotropic_a_MHz": {"HSE06": 4.54, "DD-PBE0": 4.22, "r²SCAN": 5.08, "PBEsol": 6.22}, "axial_b_MHz": {"HSE06": 0.99, "DD-PBE0": 0.99, "r²SCAN": 0.98, "PBEsol": 1.01}, "principal_values_in_HSE06_MHz": [6.53, 3.57, 3.53], "axis_of_b_in_HSE06": "0.01 0.99 -0.16", "quadrupole_coupling_eQVzz/h_MHz": {"HSE06": -2.24, "DD-PBE0": -2.27, "r²SCAN": -2.11, "PBEsol": -2.12}, "η_in_HSE06": 0.96}, {"nucleus": "²⁷Al", "count": 1, "place_Å": "2.39 1.41 1.73", "from_the_nearest_atom_with_the_most_spin_Å": 3.27, "neighbours": "6 O at 1.85 to 1.96 Å", "spin_on_each_atom": {"HSE06": 0.003, "DD-PBE0": 0.003, "r²SCAN": 0.004, "PBEsol": 0.004}, "spin_in_its_sphere_in_HSE06": {"s": 0.001, "p": 0.002, "d": 0.001}, "isotropic_a_MHz": {"HSE06": 4.67, "DD-PBE0": 4.32, "r²SCAN": 5.62, "PBEsol": 6.7}, "axial_b_MHz": {"HSE06": 0.85, "DD-PBE0": 0.83, "r²SCAN": 0.88, "PBEsol": 0.93}, "principal_values_in_HSE06_MHz": [6.37, 3.88, 3.77], "axis_of_b_in_HSE06": "0.64 0.54 0.55", "quadrupole_coupling_eQVzz/h_MHz": {"HSE06": -1.82, "DD-PBE0": -1.85, "r²SCAN": -1.71, "PBEsol": -1.68}, "η_in_HSE06": 0.77}, {"nucleus": "²⁷Al", "count": 2, "place_Å": "0.01 -2.77 1.72", "from_the_nearest_atom_with_the_most_spin_Å": 3.26, "neighbours": "6 O at 1.85 to 1.96 Å", "spin_on_each_atom": {"HSE06": 0.003, "DD-PBE0": 0.003, "r²SCAN": 0.003, "PBEsol": 0.004}, "spin_in_its_sphere_in_HSE06": {"s": 0.001, "p": 0.001, "d": 0.001}, "isotropic_a_MHz": {"HSE06": 4.12, "DD-PBE0": 3.79, "r²SCAN": 4.95, "PBEsol": 6.01}, "axial_b_MHz": {"HSE06": 0.81, "DD-PBE0": 0.8, "r²SCAN": 0.83, "PBEsol": 0.88}, "principal_values_in_HSE06_MHz": [5.74, 3.36, 3.27], "axis_of_b_in_HSE06": "-0.13 0.82 -0.56", "quadrupole_coupling_eQVzz/h_MHz": {"HSE06": -1.75, "DD-PBE0": -1.78, "r²SCAN": -1.64, "PBEsol": -1.62}, "η_in_HSE06": 0.85}, {"nucleus": "²⁷Al", "count": 1, "place_Å": "-2.43 -1.39 -0.47", "from_the_nearest_atom_with_the_most_spin_Å": 2.83, "neighbours": "6 O at 1.83 to 2.02 Å", "spin_on_each_atom": {"HSE06": 0.001, "DD-PBE0": 0.001, "r²SCAN": 0.001, "PBEsol": 0.002}, "spin_in_its_sphere_in_HSE06": {"s": 0.001}, "isotropic_a_MHz": {"HSE06": 3.21, "DD-PBE0": 2.99, "r²SCAN": 3.64, "PBEsol": 4.46}, "axial_b_MHz": {"HSE06": 0.93, "DD-PBE0": 0.93, "r²SCAN": 0.91, "PBEsol": 0.93}, "principal_values_in_HSE06_MHz": [5.06, 2.3, 2.27], "axis_of_b_in_HSE06": "0.86 0.48 0.16", "quadrupole_coupling_eQVzz/h_MHz": {"HSE06": -2.31, "DD-PBE0": -2.34, "r²SCAN": -2.19, "PBEsol": -2.2}, "η_in_HSE06": 0.95}], "agreement_between_methods": {"about": "Each is against HSE06. The overlap is 1 − Σ|s − s′|/Σ(|s| + |s′|) over all atoms, and is 1 where their spins are the same. The counts and the mean are over the shells above that have a principal value of 5 MHz or more in HSE06, and the mean is of the changes' sizes, in the principal value whose axis lies nearest to that of HSE06's largest.", "DD-PBE0": {"overlap_of_the_atoms'_spins": 0.99, "shells_with_the_same_sign_of_a": "8 of 8", "same_strongest_shell": true, "mean_change_in_the_largest_principal_value_percent": 4}, "r²SCAN": {"overlap_of_the_atoms'_spins": 0.99, "shells_with_the_same_sign_of_a": "8 of 8", "same_strongest_shell": true, "mean_change_in_the_largest_principal_value_percent": 17}, "PBEsol": {"overlap_of_the_atoms'_spins": 0.96, "shells_with_the_same_sign_of_a": "8 of 8", "same_strongest_shell": true, "mean_change_in_the_largest_principal_value_percent": 18}}, "host_crystal": {"space_group": "R-3c", "primitive_cell_Å": ["-4.7596 0.0000 0.0000", "2.3798 -4.1219 0.0000", "-2.3798 1.3740 4.3321"], "supercell_matrix": [[-2, -3, -1], [0, 2, -1], [3, 0, -1]], "nearest_image_Å": 12.7}, "run_times": ["a rough start in PBEsol or PBEsol+U, an HSE06 relaxation, and the couplings in HSE06 and then in the three other methods, in VASP (190 atoms): 5,767 s on 16 vCPUs (AMD EPYC)."]}